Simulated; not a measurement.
{"formula": "V2Se3", "space_group": "C2/m", "property": "orbital make-up of the electronic states", "method": {"name": "r²SCAN+rVV10, with Löwdin's projections of the states", "program": "our DFT code", "known_error": "In our tests on 61 crystals, our DFT code and VASP agreed within 0.05 eV on a centre and 1 point on a share nine times in ten, but another choice of orbitals often changes a share by 10 to 60% of itself, and typically moves a centre by 0.1 eV, or by 0.3 for an early metal's d and 0.7 for a metal's p."}, "notes": ["Our DFT code projects the states on free atoms' orbitals, made orthogonal by Löwdin's method, and our own script averages over energy, so counts and shares are approximate.", "A shell's centre is the mean energy of the middle 80% of its filled states, over all its element's atoms, and its marks are the means around their 10% and 90% points. Its count includes its share of the bonds, so a formally empty shell has one too.", "Energies are from the valence-band top, and states are counted down to −17 eV. A shell may have gaps between its marks, so its centre is a mean and needn't be a level. Weight in a distant band can pull a mark far out, and the centre too.", "The shares of the highest filled and the lowest empty state are means over any states that are degenerate with them. Those within 0.3 eV can differ, since a flatter band nearby can outweigh that state.", "The rest of the states lies in shells that aren't named, such as most elements' outer s, or in no orbital, as between the atoms. Most metals' empty p shells aren't projected on, so their neighbours' counts and shares take in part of that weight.", "These states are calculated without spin–orbit coupling, which would split Se 4p.", "The remaining notes are on the crystal's structure and ground state.", "Without a U, the gap in r²SCAN+rVV10 of a compound with moments on an open d shell can be several times too narrow.", "r²SCAN+rVV10 can choose the wrong magnetic order, or give one to a crystal that really has none."], "caution": "The crystal's structure or ground state is in some doubt; see the notes after the results.", "values": {"filled_shells": {"V 3d": {"electrons_per_atom": 3.9, "centre_eV": -1.9, "lower_mark_eV": -5.2, "upper_mark_eV": -0.3}, "Se 4p": {"electrons_per_atom": 4.4, "centre_eV": -3.23, "lower_mark_eV": -5.2, "upper_mark_eV": -1.2}}, "shares_within_0.3_eV_of_the_valence_band_top_percent": {"V 3d": 76, "Se 4p": 21, "the rest": 4}, "shares_within_0.3_eV_of_the_conduction_band_bottom_percent": {"V 3d": 74, "Se 4p": 23, "the rest": 3}, "shares_of_the_highest_filled_state_percent": {"V 3d": 83, "Se 4p": 15, "the rest": 2}, "shares_of_the_lowest_empty_state_percent": {"V 3d": 80, "Se 4p": 18, "the rest": 3}}, "structure": {"cell": {"a": 13.128, "b": 3.243, "c": 11.438, "beta": 123.93}, "sites": [["V", "4i", 0.0824, 0, 0.1363], ["V", "4i", 0.2584, 0, 0.6038], ["Se", "4i", 0.0831, 0, 0.356], ["Se", "4i", 0.3103, 0, 0.2938], ["Se", "4i", 0.398, 0, 0.0257]], "relaxed_in": "r²SCAN+rVV10", "starting_structure": "a calculated one, made by putting other elements into a structure from the Materials Project or the Crystallography Open Database and relaxing it with the learned potential PET-OMat"}, "ground_state": {"method": "r²SCAN+rVV10", "program": "our DFT code", "energy_above_hull_meV_per_atom": 158, "magnetic_order": "antiferromagnetic"}, "notes_on_the_results": {"notes": ["The remaining notes are on the crystal's structure and ground state.", "Another structure of this formula, one built by analogy in space group P-1, lies 151 meV per atom below the crystal.", "In its magnetic order, a distortion strains the crystal by up to 0.3% and shifts atoms by up to 0.04 Å, which is averaged out in the structure that is given."]}, "run_times": {"this_property": ["Our DFT code, r²SCAN+rVV10 single point with density of states (20 atoms, 75 k-points, 486-point k-mesh for the density of states, spin-polarised): 5.3 min on 16 vCPUs (AMD EPYC)."]}}